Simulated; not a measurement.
{"material": "Pm-3m Cu₃Au(111) on P4/mmm FePt(101)", "family": "joints between two conductors", "design": {"substrate": "FePt", "film": "Cu3Au", "fit": 1}, "method": "One abrupt interface between two stoichiometric slabs in vacuum, at 0 K, with the film strained to the substrate. Indices are on the axes of each space group's standard setting. Each crystal was relaxed beforehand in r²SCAN+rVV10 in VASP. The learned potential PET-MAD ranked its faces and endings, and with D3 chose the arrangement, and but for magnetic metals and some other magnets set the film's thinning and inner displacements and each slab's far face, which DFT holds as they are. r²SCAN+rVV10 in our DFT code (PAW, 480 eV, dipole correction) relaxed up to 6 Å on each side of the interface, and the same atoms of each slab alone, for up to three pairs of endings. The values are those of the pair with the highest work of separation less the cost of its two cuts, which is the potential's less what the bare slabs gain in DFT.", "check_against_measurements": {"summary": "The works were compared with published values for 30 pairs. The 6 pairs of solid elements, whose values rest on estimated surface energies, were 0.27 J/m² off (root mean square), but the 24 of a metal on a carbide, nitride or boride, mostly measured as liquid drops and then raised by 28% (the median by which the solid metals' calculated surface energies exceed their liquids' measured surface tensions), were 1.3 J/m² too high on average, and their differences hardly beat predicting none (1.15 against 1.26 J/m²). The work functions of 41 faces, nearly all of elements, were 0.31 eV off, and 0.11 eV too low on average. Works between other compounds, and the distance, are unchecked. About a fifth of the library was added after this comparison: most of its magnets, ordered alloys and semimetals, every crystal of over 24 atoms, and those with Pr, Nd or a noble gas.", "properties": {"work of separation": {"bar": "missed, with an error in a change of 1.18 J/m², against a bar of 0.45 and 1.44 for predicting no change", "least_change_taken_as_resolved": "1.45 J/m²"}, "contact potential": {"bar": "missed, with an error in a change of 0.41 eV, against a bar of 0.30 and 0.82 for predicting no change", "least_change_taken_as_resolved": "0.45 eV"}}}, "warnings": ["Nothing tests how far the two crystals would react in time, or whether this interface could be grown. Other faces, endings or oxygen contents can give very different values."], "substrate": {"formula": "FePt", "space_group": "P4/mmm", "lattice_lengths_A": [2.727, 2.727, 3.709], "face": "(101)", "cells_in_the_ending": 1, "outer_planes_before_relaxing": "FePt, FePt at 2.2 Å", "on_the_relaxed_bare_face": "each element's outermost atom lies at a depth of 0.0 Å for Fe and 0.3 Å for Pt", "bare_work_function_eV": 4.8}, "film": {"formula": "Cu3Au", "space_group": "Pm-3m", "lattice_lengths_A": [3.726, 3.726, 3.726], "face": "(111)", "cells_in_the_ending": 1, "outer_planes_before_relaxing": "Cu₃Au, Cu₃Au at 2.2 Å", "on_the_relaxed_bare_face": "each element's outermost atom lies at a depth of 0.0 Å for Au and 0.1 Å for Cu", "note": "The lattice lengths are the unstrained crystal's, and the bare levels the strained film's.", "bare_work_function_eV": 4.88}, "fit": "1 cell of Cu₃Au(111) on 2 of FePt(101), with [10-1] along [1-1-1], in 25.1 Å² and 48 atoms; the film is strained by +3.5% and +0.9% in the plane and −1.6% along its normal", "values": {"work_of_separation_J_per_m2": 3.59, "shortest_distance_across_A": 2.6, "contact_potential_eV": 0.08}, "standard_errors": {}, "definitions": {"work_of_separation_J_per_m2": "The energy to part the interface into two relaxed slabs, with the film still strained.", "shortest_distance_across_A": "The shortest distance between an atom of the substrate and one of the film.", "contact_potential_eV": "The film's work function less the substrate's, on the bare faces that join."}, "search": ["the learned potential PET-MAD, with D3's dispersion, relaxed 32 placings, and has a work of separation of 4.16 J/m² for this one", "FePt ends, before relaxing and in one cell of its face, in FePt, FePt at 2.2 Å", "Cu₃Au ends, before relaxing and in one cell of its face, in Cu₃Au, Cu₃Au at 2.2 Å", "FePt's (101) is (111) on the fcc-like axes that are often used for it", "the potential has no spin, and was given Cr in place of Fe", "in the search, ferromagnetic FePt kept its bulk's structure throughout"], "other_endings": [], "bonding": "shortest distance across 2.60 Å (Cu–Pt, the film's atom first); contacts within 1.17 times their covalent radii and 0.7 Å of both atoms' shortest: Cu–Pt 19.9 per nm² at 2.60–2.65 Å, Cu–Fe 15.9 per nm² at 2.68–2.77 Å, Au–Fe 8.0 per nm² at 2.72 Å, Au–Pt 4.0 per nm² at 2.77 Å", "structure": {"cell_A": [[2.727, 4.604, 0.0], [-2.727, 4.604, 0.0], [0.0, 0.0, 38.4]], "symbols": "Fe Pt Fe Pt Fe Pt Fe Pt Fe Pt Fe Pt Fe Pt Fe Pt Fe Pt Fe Pt Fe Pt Fe Pt Cu Cu Cu Au Cu Cu Cu Au Cu Cu Cu Au Cu Cu Cu Au Cu Cu Cu Au Cu Cu Cu Au", "substrate_atoms": 24, "positions_from_the_learned_potential_A": [[-0.0, 1.13, 7.35], [1.36, 3.43, 7.35], [-0.0, 2.75, 9.55], [-1.36, 5.05, 9.55], [0.0, 4.36, 11.74], [-1.36, 6.66, 11.74], [-0.0, 1.37, 13.94], [1.36, 3.67, 13.94], [0.0, 2.99, 16.14], [-1.36, 5.29, 16.14], [0.0, 0.0, 18.34], [1.36, 2.3, 18.34], [0.0, 5.73, 7.35], [-1.36, 3.43, 7.35], [-0.0, 7.35, 9.55], [1.36, 5.05, 9.55], [-0.0, 8.96, 11.74], [1.36, 6.66, 11.74], [-0.0, 5.98, 13.94], [-1.36, 3.67, 13.94], [0.0, 7.59, 16.14], [1.36, 5.29, 16.14], [0.0, 4.6, 18.34], [1.36, 6.91, 18.34], [1.36, 6.64, 30.94], [-0.08, 9.05, 30.94], [0.08, 4.44, 30.94], [-1.37, 6.7, 31.05], [1.36, 3.65, 28.9], [-0.02, 5.98, 28.9], [0.01, 1.37, 28.9], [-1.37, 3.67, 28.9], [-1.37, 5.23, 26.8], [0.0, 2.93, 26.8], [-0.01, 7.53, 26.8], [1.36, 5.23, 26.81], [1.36, 6.8, 24.7], [-0.0, 9.09, 24.7], [-0.01, 4.49, 24.71], [-1.37, 6.79, 24.71], [1.36, 3.74, 22.6], [-0.0, 6.05, 22.61], [-0.0, 1.45, 22.61], [-1.37, 3.75, 22.58], [-1.36, 5.33, 20.46], [0.02, 3.0, 20.48], [-0.02, 7.6, 20.48], [1.36, 5.27, 20.54]], "relaxed_positions_A": [[0.0, 1.13, 7.35], [1.36, 3.43, 7.35], [0.0, 2.75, 9.55], [-1.36, 5.05, 9.55], [0.0, 4.36, 11.74], [-1.36, 6.66, 11.74], [-0.0, 1.41, 13.96], [1.36, 3.69, 13.94], [0.0, 2.99, 16.17], [-1.36, 5.3, 16.11], [0.0, -0.11, 18.25], [1.36, 2.23, 18.37], [0.0, 5.73, 7.35], [-1.36, 3.43, 7.35], [0.0, 7.35, 9.55], [1.36, 5.05, 9.55], [0.0, 8.96, 11.74], [1.36, 6.66, 11.74], [0.0, 6.01, 13.96], [-1.36, 3.7, 13.93], [-0.0, 7.6, 16.17], [1.36, 5.3, 16.12], [-0.0, 4.5, 18.25], [1.36, 6.88, 18.34], [1.36, 6.57, 30.93], [-0.08, 8.98, 30.93], [0.08, 4.38, 30.93], [-1.36, 6.63, 31.04], [1.37, 3.58, 28.89], [-0.02, 5.91, 28.89], [0.02, 1.31, 28.89], [-1.36, 3.6, 28.89], [-1.36, 5.17, 26.79], [0.0, 2.86, 26.79], [-0.0, 7.46, 26.79], [1.36, 5.16, 26.8], [1.36, 6.71, 24.69], [0.0, 9.01, 24.7], [-0.0, 4.4, 24.7], [-1.36, 6.71, 24.69], [1.36, 3.65, 22.6], [-0.0, 5.94, 22.59], [0.0, 1.34, 22.59], [-1.36, 3.65, 22.58], [-1.36, 5.2, 20.45], [0.03, 2.89, 20.51], [-0.03, 7.49, 20.51], [1.36, 5.16, 20.5]], "largest_force_eV_per_A": 0.062}, "run_times": ["structure search with the learned potential PET-MAD and D3 (48 atoms): 90 s on 16 vCPUs (AMD EPYC).", "r²SCAN+rVV10 relaxation of a slab in our DFT code, 4 runs (24 to 48 atoms): 56 to 1,102 s each on 16 vCPUs (AMD EPYC, Intel Xeon).", "r²SCAN+rVV10 single point of a slab in our DFT code, 3 runs (24 to 48 atoms): 84 to 471 s each on 16 vCPUs (AMD EPYC, Intel Xeon)."]}